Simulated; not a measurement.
{"formula": "Na2Sr2TeO6", "space_group": "C2/m", "property": "electric field gradients and quadrupole couplings", "method": {"name": "r²SCAN", "program": "dft", "known_error": "In our tests on 74 crystals, 83 quadrupole couplings of various elements lay typically 10% from the measured ones, and within 25% four times in five, though small ones can be far off."}, "notes": ["The gradients are for atoms at rest. Vzz is the tensor's principal value of largest size. A coupling is the size of eQVzz/h, for the isotope's tabulated quadrupole moment Q (Stone, IAEA, INDC(NDS)-0833, 2021). A site's number counts its element's sites in the structure's order.", "Spin–orbit coupling is left out, which can move the gradients at and beside Te. In our tests it moved some heavy elements' by next to nothing, and Bi's in Bi₂Se₃ by over half.", "The remaining notes are on the crystal's structure and ground state.", "The gap in r²SCAN is typically 20 to 30% too narrow, by our tests."], "structure": {"cell": {"a": 6.154, "b": 10.409, "c": 5.864, "beta": 103.21}, "sites": [["Na", "4g", 0, 0.1337, 0], ["Sr", "4h", 0, 0.3379, 0.5], ["Te", "2c", 0, 0, 0.5], ["O", "4i", 0.2107, 0, 0.2978], ["O", "8j", 0.1732, 0.1363, 0.689]], "relaxed_in": "r²SCAN", "starting_structure": "a calculated one from the Alexandria database"}, "values": {"sites": {"Na": {"Vzz_1e21_V_per_m2": -2.56, "asymmetry": 0.59, "Vzz_axis": "towards a neighbouring O", "isotope": "23Na", "quadrupole_coupling_size_MHz": 6.43, "highest_NQR_line_MHz": 3.4}, "Sr": {"Vzz_1e21_V_per_m2": 9.39, "asymmetry": 0.42, "isotope": "87Sr", "quadrupole_coupling_size_MHz": 69.3, "highest_NQR_line_MHz": 11.4}, "Te": {"Vzz_1e21_V_per_m2": 1.76, "asymmetry": 0.28}, "O1": {"Vzz_1e21_V_per_m2": 10.6, "asymmetry": 0.01, "isotope": "17O", "quadrupole_coupling_size_MHz": 6.55, "highest_NQR_line_MHz": 1.96}, "O2": {"Vzz_1e21_V_per_m2": 11.5, "asymmetry": 0.09, "isotope": "17O", "quadrupole_coupling_size_MHz": 7.11, "highest_NQR_line_MHz": 2.13}}}, "ground_state": {"method": "r²SCAN", "program": "dft", "energy_above_hull_meV_per_atom": 93, "magnetic_order": "none"}, "run_times": {"this_property": ["r²SCAN single point with electric field gradients (11 atoms, 252 k-points): 10 s on 4 vCPUs (AMD EPYC)."]}}